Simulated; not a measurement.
{"property": "core-level binding energies and their shifts (XPS)", "surface": "amorphous Si₂N₂O with 1.7 NH₂, 3.4 OH and 3.4 NH per nm²", "species": "Hhfac (hexafluoroacetylacetone (enol)), after a reaction on the surface. It is split into C5HF6O2 (with no bond to the surface) and H (bonded to the surface's N). Within the adsorbate 1 O–H bond opened.", "structure_from": "r²SCAN+rVV10 in our DFT code relaxed it, after a search with a learned potential. That search was for the whole adsorbate and met this product on the way, so other products may lie lower, and the barrier to it wasn't calculated. In that functional it lies at -1.02 eV from the clean slab and the free adsorbate.", "slab": "The slab was cut from a glass that learned NEP potentials quenched from the melt, and that r²SCAN+rVV10 relaxed to zero stress. Its lower part is held, and the cut bonds there are capped with H. The learned PET-MAD-S 1.6 annealed both the glass and the slab's top, and r²SCAN+rVV10 then chose among several forms. Here its cell has 38 N, 20 O, 35 Si, 26 H, 5 C and 6 F in all, on 1.18 nm², which makes 0.85 of the added species per nm². This is one patch of 1.2 nm² of one glass, whose sites differ from each other and from other patches'. Its top has tetrahedra that share an edge, which may be unusually reactive. The clean face is metastable, as a rearranged form of a slab of 115 atoms lies about 2.6 eV lower in r²SCAN+rVV10.", "definition": "A binding energy is the energy that takes one electron out of that atom's core shell, with the other electrons relaxed and the nuclei held, as in the main line of an X-ray photoelectron spectrum (XPS). It counts from the clean face's vacuum level, with the substrate's own lines held where they are on the clean face, as spectra are aligned in practice. A measured spectrum counts from the sample's Fermi level, and so lies several eV lower, so it's the distances between the lines here, the substrate's included, that compare with one. A shift is this line less the other, so that a positive one is a higher binding energy. Its initial-state part is the change in the depth of the shell's Kohn–Sham level without a hole, and its final-state part is the rest, which is negative where the hole is better screened. Satellites, multiplets and vibrations are left out.", "method": "Plane-wave PAW DFT in VASP 6.6.1, in r²SCAN, HSE06 and PBEsol, all on that one structure, with a cutoff of 450 eV, real-space projectors, Gaussian smearing of 0.05 eV, the Γ point, and the Coulomb kernel cut off across the vacuum. The PAW files are N_GW, O, Si_GW, H, C and F. Each energy is the difference of two self-consistent total energies, with and without the hole (ΔSCF). The hole is spherical and has no spin, and the rest of the core is frozen. The runs have no spin. The electron leaves the slab. Our own classical correction turns the thin slab, with a hole in every cell, into a thick solid with one hole. It treats the hole as a charge in a layered dielectric (after Komsa and Pasquarello, Phys. Rev. Lett. 110, 095505, 2013), whose permittivity is the slab's own answer to a field in r²SCAN. With a hole the bands' fillings are held, with few or no empty bands, so VASP's warnings of too few bands and of their order are expected. The energy is minimised until a step gains under 3 meV, or for at most 16 steps (twice, if those still gain over 30), in PBEsol from the ground state's orbitals, and then in each other functional from the last one's. That aims at the state which grows out of the ground state, though where the hole pulls an empty level down, electrons can drift into it. Charges are Bader's, from critic2, and count the hole's own. They're only a rough guide to a shift, since a hole makes its atom's basin swell, and the border between two atoms of one element moves easily. So a species' gain of Bader electrons overstates what the hole draws from the slab, most of all where its atom is bonded to the surface. A bond here is a distance within about 0.4 Å of the sum of two covalent radii.", "scale": "The calculation gives only differences, so each functional is made to match one measured line of each element, which no shift depends on: F 1s at 694.31 eV in HF gas (as given by Beach, 1985); O 1s at 539.9 eV in H2O gas (as given by Ozaki et al., 2016); C 1s at 290.84 eV in CH4 gas (as given by Wang and Chong, 2025); N 1s at 405.52 eV in NH3 gas (as given by Jana and Herbert, 2023); Si 2p3/2 at 107.1 eV in SiH4 gas (our estimate from the 107.3 eV that Ozaki et al., 2016 give for Si 2p, which we take for the doublet's centre).", "known_errors": "Our lab check was on OH, water and small molecules on oxides, half of them on TiO₂. r²SCAN missed 14 measured shifts between two lines of one element in one sample by 0.30 eV on average, or 11% of their mean size (HSE06 by 0.31 eV and PBEsol by 0.29 eV), and by 1.1 at most, and had the right sign in 14 of the 14 of 0.2 eV or more. It missed 4 distances between lines of unlike elements by 0.34 eV on average, or 0.16% (HSE06 by 0.26 eV and PBEsol by 0.53 eV), and by 0.5 at most. That met our own marks. It had no case like this one, with such a species on this sort of substrate, so these values' errors may be larger. On the molecules by which we chose the PAW files, r²SCAN's shifts differed on average from those of all-electron PySCF, whose whole core relaxes, by 0.03 eV for F (3%; 8 molecules; 0.01 eV in the final-state part alone), 0.03 eV for O (2%; 8 molecules; 0.05 eV in the final-state part alone), 0.05 eV for C (1%; 10 molecules; 0.03 eV in the final-state part alone), 0.04 eV for N (1%; 8 molecules; 0.02 eV in the final-state part alone) and 0.18 eV for Si (7%; 6 molecules; 0.11 eV in the final-state part alone). In tests on a few insulators and semiconductors, a line moved by 0.03 eV on average and 0.16 at most with the holes twice as far apart, at the same coverage (21 holes, in PBEsol); by 0.03 eV on average and 0.10 at most with a thicker slab (9 holes, in PBEsol); by 0.01 eV on average and 0.08 at most with a finer k-mesh (15 holes, in PBEsol); by 0.03 eV on average and 0.13 at most with a cutoff of 600 eV and exact projectors (9 holes, in r²SCAN). Between our thin slabs of one compound, the distance of the substrate's own lines from each other varies by up to about 0.4 eV (0.7 in SrTiO₃). No shift of a surface species from a free molecule was checked against measurements, and such a one also has the error of the face's vacuum level. The lines are for this coverage, and include the field of the species in the other cells. In three PBEsol tests outside metals, a quarter of the coverage moved a line by 0.14 to 0.37 eV, or 14 to 27% of the species' change to the vacuum level. A line also depends on its structure: bonds 0.02 Å shorter moved one molecule's Hf 4f by 0.22 eV.", "substrate": {"about": "Its own lines are of a hole on one atom near the clean slab's middle, which is only 5 Å under its outermost atoms, moved by their initial-state shifts to the mean of that element's atoms there.", "binding_energy_eV": {"Si 2p3/2": {"r²SCAN": 106.66, "HSE06": 106.7, "PBEsol": 106.46}, "N 1s": {"r²SCAN": 402.2, "HSE06": 402.26, "PBEsol": 402.29}, "O 1s": {"r²SCAN": 536.35, "HSE06": 536.32, "PBEsol": 536.35}}, "standard_deviation_of_those_atoms'_levels_in_r²SCAN_eV": {"Si": 0.25, "N": 0.28, "O": 0.31}, "electronic_permittivity_in_the_slab's_middle_in_r²SCAN": 3.3, "change_of_the_vacuum_level_from_the_clean_face's_in_r²SCAN_eV": 1.0}, "lines": [{"line": "F 1s", "atom": "F1", "which_is": "F in C5HF6O2 (which has no bond to the surface), bonded to C", "atoms_like_it_with_itself": 6, "bond_lengths_ang": {"C": [1.34]}, "height_over_the_clean_face's_outermost_heavy_atom_ang": 3.2, "binding_energy_eV": {"r²SCAN": 692.52, "HSE06": 692.56, "PBEsol": 692.48}, "shifts": [{"from": "free Hhfac's F bonded to C (the mean of 6 such atoms, at 694.49 eV in r²SCAN, which lie from 694.41 to 694.63)", "eV": {"r²SCAN": -1.97, "HSE06": -1.98, "PBEsol": -1.97}, "initial-state_part_in_r²SCAN_eV": -1.24, "final-state_part_in_r²SCAN_eV": -0.73}], "in_r²SCAN": {"bader_charge_without_and_with_the_hole_e": [-0.67, 0.07], "species'_gain_of_bader_electrons_with_the_hole": 0.06, "range_of_the_like_atoms'_initial-state_shifts_from_this_one_eV": [-0.09, 0.27], "correction_for_the_hole's_images_already_included_eV": 3.24}}, {"line": "O 1s", "atom": "O2", "which_is": "O in C5HF6O2 (which has no bond to the surface), bonded to C", "atoms_like_it_with_itself": 2, "bond_lengths_ang": {"C": [1.24]}, "hydrogen_bonds": ["accepted from O, 1.96 Å from the H"], "height_over_the_clean_face's_outermost_heavy_atom_ang": 0.2, "binding_energy_eV": {"r²SCAN": 535.96, "HSE06": 535.88, "PBEsol": 535.97}, "shifts": [{"from": "the substrate's own line", "eV": {"r²SCAN": -0.39, "HSE06": -0.43, "PBEsol": -0.37}, "initial-state_part_in_r²SCAN_eV": -0.31, "final-state_part_in_r²SCAN_eV": -0.08}, {"from": "free Hhfac's O bonded to C", "eV": {"r²SCAN": -2.94, "HSE06": -3.03, "PBEsol": -2.97}, "initial-state_part_in_r²SCAN_eV": -1.84, "final-state_part_in_r²SCAN_eV": -1.1}], "in_r²SCAN": {"bader_charge_without_and_with_the_hole_e": [-1.2, -0.72], "species'_gain_of_bader_electrons_with_the_hole": 0.09, "range_of_the_like_atoms'_initial-state_shifts_from_this_one_eV": [0.0, 0.16], "correction_for_the_hole's_images_already_included_eV": 2.98}}, {"line": "C 1s", "atom": "C3", "which_is": "C in C5HF6O2 (which has no bond to the surface), bonded to O and 2 C", "atoms_like_it_with_itself": 2, "bond_lengths_ang": {"O": [1.26], "C": [1.39, 1.54]}, "height_over_the_clean_face's_outermost_heavy_atom_ang": 1.2, "binding_energy_eV": {"r²SCAN": 291.73, "HSE06": 291.92, "PBEsol": 291.63}, "shifts": [{"from": "free Hhfac's C bonded to O and 2 C (the mean of 2 such atoms, at 294.40 eV in r²SCAN, which lie from 294.33 to 294.47)", "eV": {"r²SCAN": -2.67, "HSE06": -2.69, "PBEsol": -2.68}, "initial-state_part_in_r²SCAN_eV": -1.61, "final-state_part_in_r²SCAN_eV": -1.06}], "in_r²SCAN": {"bader_charge_without_and_with_the_hole_e": [0.86, -0.28], "species'_gain_of_bader_electrons_with_the_hole": 0.09, "correction_for_the_hole's_images_already_included_eV": 3.04}}, {"line": "C 1s", "atom": "C4", "which_is": "C in C5HF6O2 (which has no bond to the surface), bonded to 3 F and C", "atoms_like_it_with_itself": 2, "bond_lengths_ang": {"F": [1.34, 1.34, 1.35], "C": [1.54]}, "height_over_the_clean_face's_outermost_heavy_atom_ang": 2.0, "binding_energy_eV": {"r²SCAN": 296.53, "HSE06": 296.79, "PBEsol": 296.33}, "shifts": [{"from": "free Hhfac's C bonded to 3 F and C (the mean of 2 such atoms, at 298.93 eV in r²SCAN, which lie from 298.76 to 299.11)", "eV": {"r²SCAN": -2.41, "HSE06": -2.41, "PBEsol": -2.4}, "initial-state_part_in_r²SCAN_eV": -1.46, "final-state_part_in_r²SCAN_eV": -0.95}], "in_r²SCAN": {"bader_charge_without_and_with_the_hole_e": [1.83, 0.89], "species'_gain_of_bader_electrons_with_the_hole": 0.07, "range_of_the_like_atoms'_initial-state_shifts_from_this_one_eV": [0.0, 0.13], "correction_for_the_hole's_images_already_included_eV": 3.12}}, {"line": "C 1s", "atom": "C5", "which_is": "C in C5HF6O2 (which has no bond to the surface), bonded to H and 2 C", "atoms_like_it_with_itself": 1, "bond_lengths_ang": {"H": [1.08], "C": [1.39, 1.41]}, "height_over_the_clean_face's_outermost_heavy_atom_ang": 1.8, "binding_energy_eV": {"r²SCAN": 288.99, "HSE06": 288.98, "PBEsol": 289.02}, "shifts": [{"from": "free Hhfac's C bonded to H and 2 C", "eV": {"r²SCAN": -2.8, "HSE06": -2.85, "PBEsol": -2.79}, "initial-state_part_in_r²SCAN_eV": -1.74, "final-state_part_in_r²SCAN_eV": -1.06}], "in_r²SCAN": {"bader_charge_without_and_with_the_hole_e": [0.06, -1.23], "species'_gain_of_bader_electrons_with_the_hole": 0.08, "correction_for_the_hole's_images_already_included_eV": 3.07}}, {"line": "N 1s", "atom": "N6", "which_is": "surface N bonded to 2 H and 2 Si", "atoms_like_it_with_itself": 1, "bond_lengths_ang": {"H": [1.03, 1.07], "Si": [1.78, 1.79]}, "hydrogen_bonds": ["donated to N, 2.13 Å from the H", "donated to O, 1.60 Å from the H"], "height_over_the_clean_face's_outermost_heavy_atom_ang": -2.1, "binding_energy_eV": {"r²SCAN": 404.1, "HSE06": 404.2, "PBEsol": 404.04}, "shifts": [{"from": "the substrate's own line", "eV": {"r²SCAN": 1.9, "HSE06": 1.94, "PBEsol": 1.75}, "initial-state_part_in_r²SCAN_eV": 1.45, "final-state_part_in_r²SCAN_eV": 0.45}], "in_r²SCAN": {"bader_charge_without_and_with_the_hole_e": [-1.88, -1.59], "correction_for_the_hole's_images_already_included_eV": 2.65}}], "agreement_of_the_functionals": {"shifts_whose_sign_they_agree_on": 7, "shifts_whose_sign_they_disagree_on": 0, "their_mean_span": "0.06 eV, or 3% of the shifts' mean size"}, "clean_face's_top_atoms'_binding_energies_in_r²SCAN_eV": ["O bonded to H and Si, 1.0 Å deep: 537.09", "O bonded to H and Si, 0.4 Å deep: 537.96", "N bonded to H and 2 Si, 1.9 Å deep: 402.54", "N bonded to H and 2 Si, 1.5 Å deep: 403.23", "N bonded to 2 H and Si, 0.0 Å deep: 403.89", "N bonded to 3 Si, 2.8 Å deep: 402.23", "O bonded to 2 Si, 2.8 Å deep: 536.64"], "structure": {"about": "In Å, with z along the outward normal. The atoms with lines are numbered, and the rest of the species and the slab's nearest atoms follow.", "cell_ang": [[10.922, 0.0, 0.0], [0.068, 10.791, 0.0], [0.0, 0.0, 25.0]], "atoms": ["F1 0.00 0.00 0.00", "O2 3.13 -2.64 -2.95", "C3 1.20 -0.55 -2.03", "C4 0.36 0.45 -1.21", "C5 1.50 -1.77 -1.43", "N6 2.33 -1.43 -5.32", "C 2.43 -2.70 -1.93", "O 1.51 -0.11 -3.16", "F -0.77 0.77 -1.87", "F 1.06 1.58 -1.04", "C 2.67 -3.93 -1.01", "F 1.55 -4.43 -0.50", "F 3.29 -4.92 -1.69", "F 3.48 -3.59 0.01", "H 1.06 -1.98 -0.47", "H 1.92 -2.37 -5.18", "H 2.09 -0.94 -4.40", "Si 1.53 -0.58 -6.66", "Si 4.10 -1.47 -5.57", "H 4.55 -1.38 -3.46", "H 3.68 -6.84 -2.49", "H -0.10 1.23 -3.97", "H 5.39 -4.55 -2.86", "N 4.23 -0.26 -6.85", "H -0.03 -2.63 -3.54", "O 4.84 -0.90 -4.25", "N 4.45 -3.12 -5.96", "N -0.12 -0.91 -6.56", "N 1.91 1.08 -6.46", "O 2.00 -1.27 -8.10", "N -0.03 -2.91 -4.52", "O -2.79 2.18 -3.60", "N 3.91 -7.51 -3.20", "N -0.34 1.88 -4.72", "O -1.92 -1.14 -4.35", "O 0.43 -5.38 -3.50", "N 5.96 -4.40 -3.68", "H 0.92 -6.20 -3.70", "H 3.76 -8.45 -2.86"]}, "run_times": ["the ground state of a slab in VASP, in PBEsol and then r²SCAN and then HSE06, with its answer to a field (130 atoms): 1,072 s on 16 vCPUs (AMD EPYC).", "a core hole of a slab in VASP, in PBEsol and then r²SCAN and then HSE06, 6 runs (130 atoms): 552 to 775 s each on 16 vCPUs (AMD EPYC, Intel Xeon)."]}